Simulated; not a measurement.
{"formula": "Ba5Pd2Sb", "space_group": "I4/mcm", "property": "Mössbauer parameters", "of": {"nucleus": "121Sb"}, "method": {"name": "r²SCAN", "program": "dft", "known_error": "In our tests its isomer shifts missed 16 measured ones by 0.5 mm/s on average, and its quadrupole couplings missed 83 measured ones of various elements, three of them Sb's, by 10% in the median."}, "notes": ["The parameters are for atoms at rest. Velocities are for the γ ray of 37.13 keV. The coupling is eQVzz, for the ground level's tabulated quadrupole moment Q of −543 mb (Stone, IAEA, INDC(NDS)-0833, 2021).", "The hyperfine field rests on the calculated magnetic order, leaves out its orbital and dipolar parts, and isn't given as a value. At Sb in Pd₂MnSb it was 15% too large (Phys. Rev. C 13, OSTI 7362589).", "The isomer shift is against InSb, from the density at the nucleus by a straight line that is fitted to the measured shifts of 16 sites. In our tests that line put InSb itself at +0.47 mm/s, and not at zero. How well it ranks similar crystals hasn't been tested.", "Spin–orbit coupling is left out, which can move the gradients at and beside Sb. In our tests it moved some heavy elements' by next to nothing, and Bi's in Bi₂Se₃ by over half.", "The gradients are those of the magnetic state, whose order, uneven filling of the orbitals or slight distortion can give a site a gradient or an asymmetry that the structure's symmetry forbids."], "caution": "The crystal's structure or ground state is in some doubt; see the notes after the results.", "structure": {"cell": {"a": 8.789, "c": 15.452}, "sites": [["Ba", "4c", 0, 0, 0], ["Ba", "16l", 0.1669, 0.6669, 0.1384], ["Pd", "8h", 0.3785, 0.8785, 0], ["Sb", "4a", 0, 0, 0.25]], "relaxed_in": "r²SCAN", "starting_structure": "a guess, made by putting other elements into another crystal's structure, and relaxing or resizing it with learned potentials"}, "values": {"sites": {"Sb": {"isomer_shift_mm_per_s": 1.13, "quadrupole_coupling_mm_per_s": -0.59, "Vzz_1e21_V_per_m2": 1.35, "asymmetry": 0, "Vzz_axis": "along c (towards a neighbouring Ba)", "contact_hyperfine_field_T": null}}}, "ground_state": {"method": "r²SCAN", "program": "dft", "energy_above_hull_meV_per_atom": 37, "magnetic_order": "ferromagnetic", "kind_of_order_is_decided_in_this_method": false}, "notes_on_the_results": {"notes": ["At Sb the calculation gives a contact hyperfine field of −0.2 T, counted as positive along the crystal's net spin moment.", "By Löwdin's projections, Sb's valence shell holds 1.54 s and 3.94 p electrons, of which the p orbital along the axis of Vzz holds 1.31 electrons, and the two across it 1.31 each on average. These counts move charge from anions to cations, so they compare only between sites with like neighbours, and to about 0.03 electron. In our tests an imbalance of under 0.2 electron followed the gradient poorly. In a few test crystals an s electron was worth about −19 mm/s of shift, and a p electron +1.", "The remaining notes are on the crystal's structure and ground state.", "The magnetic order is undecided, since a rougher run with opposed spins, which are slight within the atomic spheres, ended near or below parallel spins and wasn't followed up. DFT often gives a metal weak moments that the real one lacks, so this one's may not be real."]}, "run_times": {"this_property": ["r²SCAN single point with electric field gradients, 2 runs (16 atoms, spin-polarised): 54 s (144 k-points) and 88 s (300 k-points) on 16 vCPUs (AMD EPYC).", "r²SCAN single point (16 atoms, 144 k-points, spin-polarised): 53 s on 16 vCPUs (AMD EPYC).", "Together these used 52 vCPU-minutes."]}}